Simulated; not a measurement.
{"formula": "KInCl2F2", "space_group": "P4/mmm", "property": "spin–orbit splittings at the band edges", "method": {"name": "r²SCAN with spin–orbit coupling", "program": "dft", "known_error": "In our tests on 11 semiconductors with no atom heavier than tellurium, r²SCAN's split-off energies were typically 5% under the measured ones (in Carrier and Wei, arXiv:cond-mat/0403409), while its gaps are usually too narrow, and its spin splittings have had only one test against measurement (Sakano et al., arXiv:1205.3005)."}, "notes": ["The bands, and so the gap, were made self-consistent with spin–orbit coupling, with no atom moved.", "The crystal has an inversion, which with time reversal keeps every level twofold, so no band's spins are split.", "The remaining notes are on the crystal's structure and ground state.", "The gap of a halide in r²SCAN is typically 25 to 35% too narrow, by our tests."], "structure": {"cell": {"a": 4.166, "c": 8.194}, "sites": [["K", "1a", 0, 0, 0], ["In", "1d", 0.5, 0.5, 0.5], ["Cl", "2h", 0.5, 0.5, 0.1977], ["F", "2e", 0, 0.5, 0.5]], "relaxed_in": "r²SCAN", "starting_structure": "a calculated one, made by putting other elements into a structure from the Materials Project or the Crystallography Open Database and relaxing it with the learned potential PET-OMat"}, "values": {"r²SCAN_gap_without_the_coupling_eV": 3.99, "r²SCAN_gap_with_the_coupling_eV": 3.99, "valence_top_at": "A", "conduction_bottom_at": "Γ", "valence_spin_splitting_meV": 0, "valence_spin_splitting_coefficient_α_eV_Å": 0, "conduction_spin_splitting_meV": 0, "conduction_spin_splitting_coefficient_α_eV_Å": 0}, "ground_state": {"method": "r²SCAN", "program": "dft", "energy_above_hull_meV_per_atom": 18, "magnetic_order": "none"}, "notes_on_the_results": {"notes": ["Without the coupling, neither edge is a threefold level that lies clear of the other bands, so no split-off energy is given."]}, "run_times": {"this_property": ["r²SCAN+SOC single point with band energies (6 atoms, 64 k-points, with a search for the band edges over many further k-points): 6 s on 16 vCPUs (Intel Xeon)."]}}